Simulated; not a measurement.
{"formula": "AgAuF4", "space_group": "I4/mcm", "property": "point defect", "of": {"defect": "Au vacancy"}, "method": {"name": "HSE06 supercell at one k-point, with the atoms held where r²SCAN left them after a search in PBEsol, and corrected for its size", "program": "VASP 6.6.1, with our DFT code for the band gap and the permittivities, and pydefect 0.10.1 for the correction", "known_error": "This sort of defect wasn't checked systematically, but donors' levels deeper than 0.1 eV were 0.3 eV from measured ones on average, and anion vacancies' 0.5 eV."}, "notes": ["Charges from +1 to −3 were calculated, in a supercell of 60 atoms whose images lie 10.5 Å apart. There, at one mean-value k-point, away from Γ, VASP relaxed 25 defect structures with PBEsol, and then, with r²SCAN, the best at each charge that the defect held. A relaxation stops, often at its first step in the second functional, once it is predicted to gain under 4 meV more in the first or 8 meV in the second, and that gain is counted. One that runs out of steps may have up to 50 meV left. The size correction (after Kumagai and Oba) uses a static permittivity of 5.6 to 6.9 by axis.", "The remaining notes are on the crystal's structure and ground state.", "r²SCAN puts Cu's and Ag's filled d levels too high, so such a compound's gap is typically 1 to 2 eV too narrow, and can close."], "caution": "Some of these results are doubtful; see the notes after them.", "structure": {"cell": {"a": 5.731, "c": 10.746}, "sites": [["Ag", "4a", 0, 0, 0.25], ["Au", "4d", 0, 0.5, 0], ["F", "16l", 0.1709, 0.6709, 0.1277]], "relaxed_in": "r²SCAN", "starting_structure": "a measured one from the Crystallography Open Database"}, "values": {"stable_charges": null, "transition_levels": null}, "ground_state": {"method": "r²SCAN", "program": "our DFT code", "energy_above_hull_meV_per_atom": 0, "magnetic_order": "none"}, "notes_on_the_results": {"notes": ["VASP then ran HSE06 on six of the defect's structures and on the perfect cell, with the atoms held. Those are the states that were stable in r²SCAN or might become so, and the hybrid hasn't tested any other charge. The valence-band top is the perfect cell's highest level, moved by r²SCAN's step from its k-point to the true top, and the gap of 2.7 eV is HSE06's by our DFT code. These values leave out spin–orbit coupling, which narrows the ground state's gap by 0.03 eV.", "Its levels in HSE06 aren't settled, since not every run finished soundly.", "Counting from the valence-band top, the study from r²SCAN's energies, in the same gap, has (+1/0) at 0.26 eV; (0/−1) at 1.42 eV; (−1/−2) at 2.05 eV.", "These further numbers aren't settled. By HSE06's own states, at −2 and −3, (−2/−3) lies 0.02 eV below the conduction-band bottom."]}, "run_times": {"this_property": ["Our DFT code, r²SCAN single point, 2 runs (12 atoms): 8 s (75 k-points) and 9 s (245 k-points) on 4 vCPUs (AMD EPYC).", "Our DFT code, HSE06 single point with band energies (12 atoms, 5×5×5 k-mesh, bands at 1 k-point): 54 s on 16 vCPUs (AMD EPYC).", "Our DFT code, r²SCAN single point with band energies (12 atoms, 5×5×5 k-mesh, bands at 4 k-points): 8 s on 4 vCPUs (AMD EPYC).", "Our DFT code, r²SCAN DFPT Γ-point phonons, permittivity and Born charges with their ground state (12 atoms, 147 k-points, further k-points of its own for the field's response): 42 s on 16 vCPUs (AMD EPYC).", "pydefect, finite-size charge corrections, 33 runs: 2 to 3 s each on 4 vCPUs, summing to 77 s.", "Its runs, timed or not, include those on the perfect crystal, and the semilocal search for the defect's structures."]}}